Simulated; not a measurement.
{"formula": "Ti2InC", "space_group": "P6_3/mmc", "property": "the elastic constants, and the bulk, shear and Young's moduli", "method": {"name": "small strains, starting from the crystal as relaxed in optB88-vdW", "program": "VASP 6.6.1", "run_in": "optB88-vdW", "as_run": ["VASP strained the relaxed crystal, in optB88-vdW."], "in_general": "The cell is strained slightly along each independent direction, its atoms are relaxed, and the elastic constants are read from the stresses, in the ground state's own method and magnetic order. The moduli are Hill's means for a dense polycrystal at 0 K. They say how a perfect crystal gives at first, and nothing of when it yields or breaks. Our DFT code, VASP or ABINIT gives the forces and stresses, and our own scripts fit the constants to them. Outside our DFT code they also relax the atoms, and they correct VASP's stress for its cutoff."}, "notes": ["VASP strained the relaxed crystal, in optB88-vdW."], "values": {"bulk_modulus_in_GPa": 130, "shear_modulus_in_GPa": 97, "Young's_modulus_in_GPa": 233}, "structure": {"cell": {"a": 3.142, "c": 14.121}, "sites": [["Ti", "4f", "1/3", "2/3", 0.5787], ["In", "2c", "1/3", "2/3", 0.25], ["C", "2a", 0, 0, 0]], "relaxed_in": "optB88-vdW", "starting_structure": "a calculated one from the Materials Project"}, "notes_on_the_results": {"notes": ["Elastic constants in GPa (atoms relaxed under strains of about 2%, x along a and y in the plane of a and b): C₁₁ = 283, C₁₂ = 68.7, C₁₃ = 57.0, C₃₃ = 246, C₄₄ = 84.6.", "A polycrystal, by Hill's mean: bulk modulus 130 GPa, shear modulus 96.7 GPa, Young's modulus 233 GPa, Poisson's ratio 0.20."]}, "run_times": {"this_calculation": ["The learned potential PET-OMat, finite-difference Hessian to precondition DFT's relaxation, 4 runs (8 atoms): 12 to 13 s each on 4 vCPUs (AMD EPYC), summing to 50 s.", "VASP, optB88-vdW relaxation in a fixed cell for the elastic constants, 4 runs (8 atoms, 2,420 k-points): from 7.7 min (2 steps) to 60 min (3 steps) on 16 vCPUs (Intel Xeon), summing to 2.2 h.", "Together these used 36 vCPU-hours."]}}